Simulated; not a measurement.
{"formula": "BaPdZn", "space_group": "P2_13", "property": "relaxed structure and formation energy", "method": {"name": "r²SCAN", "program": "dft", "known_error": "On alloys and other crystals with few anions or none in our tests, it missed measured formation enthalpies by 0.05 eV per atom and volumes by 1.5% on average. Its competing phases and elements may have used any of our builds. Put on one zero, their energies agreed within 0.13 meV per atom in nine of ten, but about one magnetic run in fifty ended in another state."}, "notes": ["A learned potential took the relaxation's first steps, and DFT finished it. No distortion of lower symmetry was looked for, except any that an order of spins or orbitals brings, so the crystal may be unstable against one.", "The hull is built from a list of measured and predicted phases of these elements, in the same method. Most of those were relaxed by a learned potential and then loosely by DFT, which in a few left the potential's cell as it was.", "In our tests the cohesive energies of 22 transition metals missed by 0.4 eV per atom on average, and a compound carries its elements' errors in proportion.", "The states at the Fermi level are averaged over about 0.1 eV.", "The formation energy is relative to bcc Ba, fcc Pd (ferromagnetic in r²SCAN, unlike the real metal; the moments lower that metal by about 10 meV per Pd atom) and hcp Zn."], "structure": {"cell": {"a": 6.88}, "sites": [["Ba", "4a", 0.0913, 0.0913, 0.0913], ["Pd", "4a", 0.8259, 0.8259, 0.8259], ["Zn", "4a", 0.4061, 0.4061, 0.4061]], "relaxed_in": "r²SCAN", "before_relaxation": {"source": "a calculated one from the Alexandria database", "space_group": "P2_13", "cell": {"a": 6.953}, "sites": [["Ba", "4a", 0.0931, 0.0931, 0.0931], ["Pd", "4a", 0.8233, 0.8233, 0.8233], ["Zn", "4a", 0.407, 0.407, 0.407]]}}, "values": {"formation_energy_eV_per_atom": -0.514, "energy_above_hull_meV_per_atom": 32, "cohesive_energy_eV_per_atom": 3.05, "band_gap_eV": 0.0, "states_at_fermi_level_per_eV_per_atom": 0.68, "unenhanced_sommerfeld_coefficient_mJ_per_K2_per_mol_of_atoms": 1.59, "density_g_per_cm3": 6.31, "volume_Å3_per_atom": 27.14, "magnetic_order": "none", "dimensions_of_bonding": 3, "is_polar": false, "nearest_neighbours_Å": {"Pd–Zn": 2.5, "Ba–Pd": 3.16}, "neighbours": {"Ba": "4 Pd (1 at 3.16 and 3 at 3.34 Å) and 7 Zn (3 at 3.65, 3 at 3.69 and 1 at 3.75 Å)", "Pd": "3 Zn at 2.50 Å and 4 Ba (1 at 3.16 and 3 at 3.34 Å)", "Zn": "3 Pd at 2.50 Å and 7 Ba (3 at 3.65, 3 at 3.69 and 1 at 3.75 Å)"}, "lowest_mixture_of_other_formulas": [{"formula": "Ba2PdZn", "space_group": "R3m", "share_of_atoms": 0.444, "formation_energy_eV_per_atom": -0.456, "structure_is_from": "OQMD"}, {"formula": "BaPd3Zn2", "space_group": "P6/mmm", "share_of_atoms": 0.333, "formation_energy_eV_per_atom": -0.656, "structure_is_from": "Alexandria"}, {"formula": "BaPdZn2", "space_group": "Cmcm", "share_of_atoms": 0.222, "formation_energy_eV_per_atom": -0.471, "structure_is_from": "OQMD"}], "energy_above_that_mixture_meV_per_atom": 12}, "notes_on_the_results": {"notes": ["The crystal lies 32 meV per atom above another structure of this formula, one from OQMD in space group P6_3/mmc. That structure has a formation energy of −0.546 eV per atom and 26.6 Å³ per atom, and is listed with 6 atoms in its primitive cell. On its own mesh of k-points, that structure's gap is zero in r²SCAN.", "The relaxed crystal is itself among the listed phases, one from Alexandria.", "No lower state came from starting with parallel spins."]}, "run_times": {"relaxation_and_ground_state": ["The learned potential PET-MAD, first guess at the structure, which DFT may not use (12 atoms): 14 s on 4 vCPUs (AMD EPYC).", "r²SCAN single point, 5 runs (12 atoms): from 23 s (32 k-points, spin-polarised) to 62 s (250 k-points) on 4 vCPUs (Intel Xeon), summing to 3.1 min.", "r²SCAN relaxation (12 atoms, 128 k-points, 5 steps): 9 s on 16 vCPUs (Intel Xeon).", "r²SCAN single point with band energies (12 atoms, 128 k-points, bands at 58 k-points): 21 s on 16 vCPUs (Intel Xeon).", "Together these used 21 vCPU-minutes."]}}